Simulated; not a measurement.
{"material": "amorphous Si₆₆Zr₂₅Al₉ oxide", "family": "silicate glasses and oxynitrides", "design": {"base": "Si", "second": "Zr", "second_percent": 25, "third": "Al", "third_percent": 9, "fourth": null, "fourth_percent": 0, "nitrogen": 0}, "nominal_atomic_percent": {"Al": 3.05, "O": 66.16, "Si": 22.34, "Zr": 8.46}, "method": "One cell of this glass, which learned potentials quenched from the melt and DFT then relaxed. One cell's values scatter about the glass's. Springs kept the hot anions from pairing. So fast a quench leaves more disorder than a real glass has, and the composition may really crystallise or unmix. VASP then calculated the cells in r²SCAN+rVV10 at one k-point, without spin. A cell counts as relaxed if no force is over 0.15 eV/Å. A learned potential proposes how the ions follow a strain or a field, and directions in which it slides are pinned. That can leave one cell's modulus a fifth too high. The moduli are Voigt's averages, an upper bound. Neighbours are counted within 1.32 times the cation's usual distance to its three nearest anions, and their means are over the cations. The mean bond length averages each kind of bond's median. The formation energy is from the elements' crystals and molecules, whose runs had their own cutoff and k-meshes, with no correction. The electrons' responses are plain r²SCAN's. The spectrum is of independent electrons on a finer mesh, with the empty bands raised by HSE06's shift. Tauc's line is fitted where α is 30,000 to 200,000 per cm, and no gap is given where it ends well below the cells' lowest transitions. The index is at 633 nm, from ε∞ in a finite field, with that spectrum's dispersion.", "check_against_measurements": {"summary": "Against measurements on dense films and bulk glasses of oxides and oxynitrides, this method's mean error, and its root-mean-square error in a change, were: density 1% low and 5% (45 cases); Young's modulus 18% low and 21% (29 cases); index 1% high and 3% (34 cases); dielectric constant κ 3% low and 37% (76 cases); Tauc gap 13% low and 23% (31 cases, and 1 with no value). Over amorphous materials of all sorts, they were 1% high and 2% for 50 bond lengths, and 1% high and 13% for 53 coordination numbers. No formation energy or thermal conductivity was compared.", "properties": {"density": {"bar": "met", "least_change_taken_as_resolved": "12%"}, "Young's modulus": {"bar": "missed, with an error in a change of 21% (23% among films), against a bar of 11% and 64% for predicting no change", "least_change_taken_as_resolved": "26%"}, "refractive index": {"bar": "missed, with an error in a change of 4.1% among films, against a bar of 3.5% and 19% for predicting no change", "least_change_taken_as_resolved": "7%"}, "dielectric constant κ": {"bar": "missed, with an error in a change of 37% (45% among films), against a bar of 15% and 90% for predicting no change", "least_change_taken_as_resolved": "57%"}, "Tauc gap": {"bar": "missed, with an error in a change of 23%, against a bar of 9% and 39% for predicting no change", "least_change_taken_as_resolved": "26%"}, "mean bond length": {"bar": "missed, with an error in a change of 2.7% among films, against a bar of 2% and 22% for predicting no change", "least_change_taken_as_resolved": "4%"}, "mean coordination number": {"bar": "missed, with an error in a change of 13% (15% among films), against a bar of 10% and 69% for predicting no change", "least_change_taken_as_resolved": "17%"}}}, "atoms_in_the_cell": {"Al": 2, "O": 65, "Si": 22, "Zr": 9}, "density_g_per_cm3": 3.086, "youngs_modulus_gpa": 74.444, "mean_coordination": 4.424, "mean_bond_length_angstrom": 1.782, "formation_energy_ev_per_atom": -3.156, "bulk_modulus_gpa": 49.679, "shear_modulus_gpa": 29.772, "failures": [], "structure_from_the_learned_potential": {"cubic_cell_side_angstrom": 11.103, "positions_angstrom": {"Al": [[6.141, 8.093, 3.249], [4.978, 4.697, 3.202]], "O": [[2.617, 2.558, 4.45], [0.12, 10.053, 7.102], [10.208, 7.591, 7.814], [0.433, 8.516, 2.379], [10.794, 2.452, 0.789], [8.455, 10.289, 8.09], [4.233, 3.031, 9.947], [8.205, 5.723, 8.32], [5.271, 9.467, 3.735], [10.372, 2.332, 8.19], [1.087, 0.248, 5.082], [5.906, 6.012, 6.815], [7.066, 10.294, 10.821], [6.683, 4.66, 2.983], [1.618, 1.046, 7.54], [2.707, 7.1, 0.56], [4.253, 10.155, 1.488], [0.107, 0.206, 9.592], [7.123, 2.395, 8.384], [8.4, 1.272, 0.675], [4.332, 3.197, 2.604], [10.938, 6.149, 0.322], [1.296, 2.412, 9.91], [4.354, 9.155, 10.24], [5.765, 6.808, 4.295], [3.457, 5.342, 9.109], [9.652, 4.427, 9.944], [6.55, 0.484, 6.665], [7.829, 9.61, 5.617], [6.346, 7.573, 8.826], [8.717, 3.729, 1.609], [2.219, 7.294, 8.021], [5.808, 1.457, 0.154], [4.853, 2.53, 6.857], [9.536, 1.682, 3.039], [6.508, 7.931, 1.438], [3.842, 5.878, 2.592], [10.777, 8.373, 10.138], [10.931, 10.961, 1.582], [1.902, 9.84, 0.227], [1.038, 7.677, 5.818], [4.647, 5.268, 0.27], [3.73, 7.336, 5.914], [10.615, 5.552, 6.131], [4.432, 4.84, 5.022], [9.636, 7.763, 5.223], [9.1, 0.747, 6.015], [6.543, 0.092, 2.207], [9.213, 8.958, 1.4], [9.182, 4.788, 3.991], [8.213, 7.404, 10.809], [3.351, 0.586, 10.66], [8.6, 6.251, 1.98], [9.792, 10.009, 3.808], [5.075, 0.816, 8.786], [0.791, 5.385, 9.138], [2.112, 4.591, 0.803], [4.234, 0.756, 3.499], [10.852, 3.092, 5.165], [2.241, 1.568, 1.95], [7.88, 8.27, 3.383], [2.211, 4.721, 6.979], [8.662, 3.847, 6.381], [2.604, 9.657, 6.652], [6.013, 4.896, 9.193]], "Si": [[1.442, 10.807, 6.542], [3.338, 2.047, 3.066], [2.128, 5.684, 8.288], [8.226, 4.842, 2.687], [8.198, 7.675, 1.401], [4.951, 6.344, 5.562], [5.079, 10.712, 2.78], [2.428, 8.026, 6.578], [5.923, 1.599, 7.639], [3.293, 5.687, 1.114], [10.669, 7.156, 6.281], [3.491, 10.1, 0.086], [4.607, 4.598, 9.919], [10.381, 9.643, 2.309], [7.986, 10.86, 6.633], [0.559, 1.551, 8.723], [4.637, 1.502, 10.169], [6.62, 6.097, 8.259], [8.778, 8.911, 4.54], [9.833, 4.33, 5.383], [9.344, 2.254, 1.563], [6.992, 0.49, 0.695]], "Zr": [[6.234, 8.55, 10.52], [3.337, 3.432, 6.01], [0.929, 7.885, 0.582], [10.232, 9.673, 8.69], [10.458, 1.223, 4.699], [9.75, 6.486, 9.677], [8.733, 3.522, 8.296], [0.461, 4.2, 10.885], [1.145, 0.858, 0.483]]}}, "structure_relaxed_by_dft": {"cubic_cell_side_angstrom": 11.087, "positions_angstrom": {"Al": [[6.113, 8.057, 3.233], [4.975, 4.688, 3.217]], "O": [[2.606, 2.555, 4.437], [0.122, 10.068, 7.098], [10.206, 7.592, 7.796], [0.428, 8.508, 2.407], [10.782, 2.442, 0.787], [8.441, 10.272, 8.085], [4.23, 3.044, 9.955], [8.215, 5.721, 8.288], [5.25, 9.433, 3.728], [10.365, 2.322, 8.16], [1.098, 0.244, 5.052], [5.902, 5.976, 6.8], [7.058, 10.267, 10.801], [6.68, 4.632, 2.995], [1.642, 1.063, 7.513], [2.71, 7.106, 0.571], [4.261, 10.138, 1.47], [0.139, 0.214, 9.575], [7.105, 2.387, 8.383], [8.392, 1.262, 0.656], [4.318, 3.208, 2.585], [10.91, 6.134, 0.345], [1.308, 2.432, 9.884], [4.329, 9.136, 10.198], [5.763, 6.77, 4.287], [3.461, 5.359, 9.11], [9.651, 4.417, 9.927], [6.522, 0.476, 6.66], [7.799, 9.588, 5.614], [6.353, 7.575, 8.782], [8.705, 3.726, 1.591], [2.225, 7.312, 8.018], [5.791, 1.445, 0.169], [4.832, 2.542, 6.863], [9.507, 1.685, 3.035], [6.485, 7.912, 1.425], [3.847, 5.883, 2.606], [10.778, 8.352, 10.124], [10.908, 10.951, 1.586], [1.888, 9.822, 0.246], [1.039, 7.663, 5.807], [4.662, 5.292, 0.28], [3.726, 7.308, 5.902], [10.591, 5.54, 6.131], [4.413, 4.805, 5.022], [9.617, 7.752, 5.204], [9.078, 0.746, 6.01], [6.552, 0.072, 2.211], [9.202, 8.943, 1.396], [9.193, 4.777, 3.973], [8.202, 7.396, 10.782], [3.33, 0.588, 10.65], [8.577, 6.239, 1.972], [9.756, 10.004, 3.808], [5.052, 0.815, 8.784], [0.788, 5.413, 9.146], [2.127, 4.591, 0.804], [4.24, 0.761, 3.481], [10.855, 3.077, 5.17], [2.237, 1.571, 1.945], [7.852, 8.253, 3.37], [2.199, 4.746, 6.98], [8.648, 3.821, 6.365], [2.613, 9.648, 6.628], [6.02, 4.904, 9.186]], "Si": [[1.451, 10.799, 6.52], [3.338, 2.049, 3.057], [2.128, 5.703, 8.295], [8.219, 4.83, 2.683], [8.179, 7.663, 1.388], [4.941, 6.307, 5.552], [5.077, 10.684, 2.775], [2.433, 8.019, 6.562], [5.9, 1.595, 7.635], [3.3, 5.693, 1.124], [10.65, 7.146, 6.265], [3.478, 10.077, 0.079], [4.613, 4.608, 9.916], [10.36, 9.636, 2.315], [7.962, 10.841, 6.629], [0.579, 1.561, 8.699], [4.62, 1.508, 10.167], [6.628, 6.088, 8.233], [8.745, 8.895, 4.532], [9.826, 4.313, 5.374], [9.329, 2.246, 1.551], [6.982, 0.477, 0.695]], "Zr": [[6.209, 8.53, 10.484], [3.29, 3.412, 6.025], [0.918, 7.87, 0.607], [10.223, 9.668, 8.693], [10.439, 1.209, 4.69], [9.746, 6.477, 9.651], [8.721, 3.505, 8.282], [0.456, 4.201, 10.89], [1.155, 0.853, 0.478]]}}, "run_times": ["melt and quench on the learned potential PET-MAD-S 1.6 (with VASP's single points, to correct its pressure), 6 runs (98 to 101 atoms): 6,427 to 9,615 s each on 4 vCPUs (AMD EPYC).", "r²SCAN+rVV10 relaxation in VASP, 6 runs (98 to 101 atoms): 264 to 977 s each on 16 vCPUs (AMD EPYC, Intel Xeon).", "r²SCAN response to a field in VASP, 4 runs (100 to 101 atoms): 894 to 5,492 s each on 16 vCPUs (AMD EPYC, Intel Xeon).", "r²SCAN+rVV10 force constants in VASP, 4 runs (100 to 101 atoms): 463 to 1,250 s each on 16 vCPUs (AMD EPYC).", "r²SCAN+rVV10 elastic constants in VASP, 6 runs (98 to 101 atoms): 596 to 1,162 s each on 16 vCPUs (AMD EPYC, Intel Xeon).", "HSE06 levels in VASP, 4 runs (100 to 101 atoms): 151 to 299 s each on 16 vCPUs (AMD EPYC, Intel Xeon).", "r²SCAN optical spectrum in VASP, 4 runs (100 to 101 atoms): 659 to 901 s each on 16 vCPUs (AMD EPYC)."]}